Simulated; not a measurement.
{"formula": "K2CaGeCl6", "space_group": "R3", "property": "electric field gradients and quadrupole couplings", "method": {"name": "r²SCAN+rVV10", "program": "dft", "known_error": "In our tests on 74 crystals, 83 quadrupole couplings of various elements lay typically 10% from the measured ones, and within 25% four times in five, though small ones can be far off."}, "notes": ["The gradients are for atoms at rest. Vzz is the tensor's principal value of largest size. A coupling is the size of eQVzz/h, for the isotope's tabulated quadrupole moment Q (Stone, IAEA, INDC(NDS)-0833, 2021). A site's number counts its element's sites in the structure's order.", "The remaining notes are on the crystal's structure and ground state.", "The gap of a halide in r²SCAN+rVV10 is typically 25 to 35% too narrow, by our tests."], "values": {"sites": {"K1": {"Vzz_1e21_V_per_m2": 1.19, "asymmetry": 0.0, "isotope": "39K", "quadrupole_coupling_size_MHz": 1.74, "highest_NQR_line_MHz": 0.869}, "K2": {"Vzz_1e21_V_per_m2": 1.31, "asymmetry": 0.0, "isotope": "39K", "quadrupole_coupling_size_MHz": 1.91, "highest_NQR_line_MHz": 0.957}, "Ca": {"Vzz_1e21_V_per_m2": 0.57, "asymmetry": 0.0, "isotope": "43Ca", "quadrupole_coupling_size_MHz": 0.563, "highest_NQR_line_MHz": 0.121}, "Ge": {"Vzz_1e21_V_per_m2": 0.41, "asymmetry": 0.0, "isotope": "73Ge", "quadrupole_coupling_size_MHz": 1.97, "highest_NQR_line_MHz": 0.328}, "Cl1": {"Vzz_1e21_V_per_m2": 7.29, "asymmetry": 0.02, "Vzz_axis": "towards a neighbouring Ge", "isotope": "35Cl", "quadrupole_coupling_size_MHz": 14.4, "highest_NQR_line_MHz": 7.2}, "Cl2": {"Vzz_1e21_V_per_m2": 7.23, "asymmetry": 0.01, "Vzz_axis": "towards a neighbouring Ge", "isotope": "35Cl", "quadrupole_coupling_size_MHz": 14.3, "highest_NQR_line_MHz": 7.14}}}, "structure": {"cell": {"a": 7.398, "c": 17.772}, "sites": [["K", "3a", 0, 0, 0], ["K", "3a", 0, 0, 0.4977], ["Ca", "3a", 0, 0, 0.7307], ["Ge", "3a", 0, 0, 0.2302], ["Cl", "9b", 0.0829, 0.338, 0.308], ["Cl", "9b", 0.0871, 0.7418, 0.8096]], "relaxed_in": "r²SCAN+rVV10", "starting_structure": "a calculated one from the Alexandria database"}, "ground_state": {"method": "r²SCAN+rVV10", "program": "dft", "energy_above_hull_meV_per_atom": 56, "magnetic_order": "none"}, "notes_on_the_results": {"notes": ["By Löwdin's projections, Cl1's p orbital along the axis of Vzz holds 1.74 electrons, and the two across it 1.92 each on average; Cl2's p orbital along the axis of Vzz holds 1.74 electrons, and the two across it 1.92 each on average. These counts move charge from anions to cations, so they compare only between sites with like neighbours, and to about 0.03 electron. In our tests an imbalance of under 0.2 electron followed the gradient poorly."]}, "run_times": {"this_property": ["r²SCAN+rVV10 single point with electric field gradients (10 atoms, 5×5×5 k-mesh): 27 s on 4 vCPUs (Intel Xeon).", "r²SCAN+rVV10 single point (10 atoms, 5×5×5 k-mesh): 46 s on 4 vCPUs (Intel Xeon).", "Together these used 4.9 vCPU-minutes."]}}